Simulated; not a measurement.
{"formula": "Na3LiZnTeO6", "space_group": "C2", "property": "Bader charges", "method": {"name": "r²SCAN, with Bader's analysis of the density", "program": "our DFT code", "known_error": "In our tests on over 100 crystals, our DFT code's and VASP's mean charges of an element differed by 0.01 e in the median, and by about 0.3 e at most, in perchlorates, where our DFT code's match a calculation with all the electrons."}, "notes": ["A Bader charge is not an oxidation state: in a salt it's usually smaller, and in an alloy it also counts how the atoms share the space.", "Our own script averages the atoms' charges, and gives any maximum of the density on a bond between two like atoms of a non-metal or metalloid to those atoms.", "The values leave out spin–orbit coupling.", "The remaining notes are on the crystal's structure and ground state.", "The gap in r²SCAN is typically 20 to 30% too narrow, by our tests."], "structure": {"cell": {"a": 5.335, "b": 9.2, "c": 5.606, "beta": 108.7}, "sites": [["Na", "2a", 0, 0, 0], ["Na", "2a", 0, 0.3184, 0], ["Na", "2a", 0, 0.6713, 0], ["Li", "2b", 0, 0.1623, 0.5], ["Zn", "2b", 0, 0.8309, 0.5], ["Te", "2b", 0, 0.4961, 0.5], ["O", "4c", 0.2149, 0.6501, 0.706], ["O", "4c", 0.2253, 0.3463, 0.7072], ["O", "4c", 0.2331, 0.4929, 0.2955]], "relaxed_in": "r²SCAN", "starting_structure": "a calculated one from the Open Quantum Materials Database"}, "values": {"mean_charges_e": {"Na": 0.87, "Li": 0.9, "Zn": 1.33, "Te": 3.35, "O": -1.36}, "mean_basin_volumes_Å3": {"Na": 7.7, "Li": 3.1, "Zn": 9.1, "Te": 8.6, "O": 14.4}}, "ground_state": {"method": "r²SCAN", "program": "our DFT code", "energy_above_hull_meV_per_atom": 0, "magnetic_order": "none"}, "run_times": {"this_property": ["Our DFT code, r²SCAN single point with Bader charges (12 atoms, 288 k-points): 41 s on 4 vCPUs (Intel Xeon)."]}}